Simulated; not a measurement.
{"formula": "ScTiV2O6", "space_group": "R3", "property": "refractive index and optical absorption", "method": {"name": "r²SCAN+U by independent particles, moved to HSE06's gap, without excitons, local fields, phonons or spin–orbit coupling", "program": "dft", "known_error": "We have no test on magnets, and in our tests on 54 other crystals with direct gaps over 1.2 eV, it missed the refractive index measured below the gap by 3% on average."}, "notes": ["HSE06 can hold up moments and open a false gap in a compound that is really a metal, as many with one d electron or a mixed valence are.", "The onsets share the error of HSE06's gap. In our tests on seven magnetic oxides of Ti or V, HSE06's gap was 0.9 to 2.2 eV wider than the measured one.", "The remaining notes are on the crystal's structure and ground state.", "In our tests on oxides, the gap in r²SCAN with a U missed measured ones by 0.5 eV on average, and was about as often too wide as too narrow.", "r²SCAN+U can choose the wrong magnetic order, or give one to a crystal that really has none."], "caution": "Some of these results are doubtful; see the notes after them.", "structure": {"cell": {"a": 5.14, "c": 13.99}, "sites": [["Sc", "3a", 0, 0, 0], ["Ti", "3a", 0, 0, 0.4984], ["V", "3a", 0, 0, 0.2965], ["V", "3a", 0, 0, 0.7957], ["O", "9b", 0.0171, 0.6743, 0.5601], ["O", "9b", 0.0422, 0.3753, 0.062]], "relaxed_in": "r²SCAN+U (U = 1.4 eV on Ti and 1 eV on V)", "starting_structure": "a calculated one from the Alexandria database"}, "values": {"refractive_index_at_long_wavelengths": 2.7, "electronic_permittivity": 7.31, "refractive_index_at_589_nm": 3.22, "refractive_index_at_589_nm_by_polarisation": {"across c": 3.47, "along c": 2.66}, "birefringence_at_long_wavelengths": 0.173, "birefringence_at_589_nm": 0.812, "abbe_number": null, "onset_of_direct_absorption_at_1_per_μm_eV": 1.47, "onset_above_band_gap_eV": 0.03, "onset_of_direct_absorption_at_10_per_μm_eV": 1.47, "direct_absorption_at_589_nm_per_μm": 5.4, "efficiency_of_an_ideal_solar_cell_0.5_μm_thick_by_direct_absorption_percent": 31.2}, "ground_state": {"method": "r²SCAN+U", "program": "dft", "energy_above_hull_meV_per_atom": 31, "magnetic_order": "antiferromagnetic"}, "notes_on_the_results": {"notes": ["Every transition is moved up by 0.81 eV, which makes the least direct gap 1.47 eV, as in HSE06. The band gap in HSE06 is 1.43 eV, and without phonons nothing is absorbed between the two.", "The transition across r²SCAN+U's least direct gap is weak: its Kane energy 2|p|²/m is 0.03 eV, as a mean over polarisations (0.05 across c and 0.00 along c). No transition at that point up to 3.0 eV higher has a mean Kane energy of 1 eV. But absorption is strong just above that gap, so the transition across the least direct gap doesn't describe the edge.", "Up to 8 eV, the mean ε₂, smoothed by 0.1 eV, has peaks of 8.1 at 2.3 eV, 1.7 at 3.3 eV, 2.4 at 4.8 eV and 4.1 at 5.7 eV.", "Light of 589 nm lies above the direct gap, so the index there is the real part of a complex one, which we haven't tested and which can change fast with the wavelength. The mean index doesn't rise from 656 nm to 486, where it is 2.19 and 1.46, so it has no Abbe number.", "Sunlight (AM1.5G) offers 31.5 mA/cm² above the band gap of 1.43 eV, of which a film 500 nm thick on a mirror, with no reflection at its front, absorbs 29.9. With only the radiative loss of a perfect absorber with that gap, a film's efficiency would be 31.2%. That is as uncertain as the absorption near the edge.", "The shift exceeds the gap that it corrects, so the strength of the absorption near the edge is uncertain. Where that absorption is strong, the index is uncertain too, even at long wavelengths. In a magnet one shift for all transitions is crude, and those within an ion's own shell, which colour many such crystals, are missing."]}, "run_times": {"this_property": ["HSE06 single point with band energies (20 atoms, 32 k-points, bands at 3 k-points, spin-polarised): 75 s on 16 vCPUs (AMD EPYC).", "r²SCAN+U single point with independent-particle optics (20 atoms, 256 k-points, 176 bands, k·p interpolation between the k-points, spin-polarised): 67 s on 16 vCPUs (AMD EPYC).", "r²SCAN+U single point with independent-particle optics (20 atoms, 256 k-points, 1 k-point for the optics, 65 empty bands, spin-polarised): 36 s on 16 vCPUs (AMD EPYC).", "Together these used 47 vCPU-minutes."]}}